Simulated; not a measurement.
{"material": "amorphous SiO₂/largely crystalline HfO₂ with an oxide layer of 75% C and 25% Al", "family": "dipole layers between amorphous silica and largely crystalline hafnia", "design": {"dopant": "C", "codopant": "Al", "share": 25}, "added_cations_1e14_per_cm2": {"Al": 1.81, "C": 5.44}, "method": "Learned potentials made this structure. NEP89 quenched the two films, and PET-MAD relaxed them, and then, with every mass set to 25 u, melted the middle of the stack at 5000 K, held it at 3200 K for 4.5 ps, cooled it to 1400 K in 9 ps and then to 100 K, and relaxed it. r²SCAN at 500 eV (PAW, Γ point, dipole correction) then relaxed it for up to 12 steps, towards 0.12 eV/Å. Atoms tagged 0 stayed where the potentials put them, and those tagged 2 moved as one body. The undoped stacks' and crystalline oxides' values were calculated beforehand in the DFT code, with the same PAW files. A threshold shift is the vacuum step of a blank, which is the same stack with a layer of HfO₂, less this stack's. In trials with C alone, no chain of bonds joined the silica to the hafnia in 12 of 16 cells. The shift of such a cell is that of two separate faces with the oxide between them, and not of a bonded gate stack. About half of the carbon was free CO₂.", "check_against_measurements": "This method missed its check: for six elements, differences between mean shifts were 0.32 V off, where 0.25 was allowed and predicting no change gives 0.44. That supports a large change's direction, and not its size. The other quantities are unchecked. Measured with Al alone, in other stacks: +40 mV for each 10¹⁴/cm² (Suarez-Segovia et al., IEEE Electron Device Letters), and +0.12 V for 0.56 nm of its oxide (Zheng et al., IEEE Transactions on Electron Devices, 2022). No measured shift was compared for C.", "limits": "There is no silicon channel, gate metal or fixed charge, and the layer was put at the interface by hand. The potentials have no explicit long-range electrostatics. PET-MAD's energies favour large dipoles more than r²SCAN's do, so it probably exaggerates differences between layers. The slab's free faces can set its gap. The melt's height is fixed by an assumed volume for each oxide, which the added thickness mostly repeats.", "note": "This is one small glass. Its step scatters from glass to glass by 0.6 to 1.2 V, depending on the layer, so only the mean of many is a prediction. A state's shares are as the DFT code divides it among the atoms, and another division would give other shares.", "zero_of_the_shifts": "The blank only adds HfO₂ to HfO₂, which should shift nothing, yet its vacuum step lies 0.26 ± 0.05 V from that of the stack with no layer, for an unknown cause. So the zero of these shifts is unsure by about that much, and those from the blank were mostly more negative than the measured ones.", "threshold_shift_of_all_cells_V": {"mean": -0.354, "standard_error": 0.119, "cells": 121, "mean_from_the_stack_with_no_layer": -0.088}, "r2SCAN": {"vacuum_step_hafnia_less_silica_eV": -0.957, "slab_gap_eV": 4.504, "highest_filled_state_shares": {"Si": 0.0, "O": 0.95, "Hf": 0.04, "C": 0.0, "Al": 0.0}, "lowest_empty_state_shares": {"Si": 0.0, "O": 0.4, "Hf": 0.59, "C": 0.0, "Al": 0.0}, "threshold_shift_V": -0.31, "largest_force_left_eV_per_angstrom": 0.076, "dopants": {"Al": {"effective_coordination_number": 3.6, "oxygen_bond_angstrom": 1.744, "share_of_its_oxygens_on_Si": 0.12, "share_of_its_oxygens_on_Hf": 0.5}, "C": {"effective_coordination_number": 2.29, "oxygen_bond_angstrom": 1.201, "share_of_its_oxygens_on_Si": 0.07, "share_of_its_oxygens_on_Hf": 0.14}}, "Si_O_Si_bridges": 47, "oxygens_on_one_Si": 2, "O_O_bonds": 0}, "structure_from_the_learned_potentials": {"cell_angstrom": [10.5, 10.5, 30.0], "elements": "Si O Si O O O O O O Si O O Si O O O Si O O O Si O O O Si O O O O O Si O Si Si Si Si Si Si O O O O O Si Si O O O Si O O Si O Si Si O O Si O Si O O O O Si O O O O O Si O O O O Hf O O O O Hf O O Hf O Hf Hf O O O O O Hf O Hf O Hf O Hf Hf Hf O Hf O Hf O Hf O Hf O O Hf O O Hf O Hf O O O O O O Hf Hf Hf Hf O O O O Hf O O O O O O O O O Hf O O O C O O C O Al O C O O C O O O C O O O O C Al O", "tags": "11010110011110111000000011111010111100011100100100101001100110111001000112222112122212121111211211121212221122211211221112111221122222221111221211111111111111111111111", "positions_angstrom": [[8.564, 2.802, 11.59], [8.193, 1.808, 12.817], [9.562, 9.841, 6.54], [10.129, 7.458, 11.78], [8.583, 8.67, 5.932], [10.116, 3.247, 11.719], [1.77, 1.676, 12.106], [3.155, 3.699, 8.095], [9.185, 4.072, 5.835], [3.318, 5.36, 11.52], [2.422, 0.14, 10.05], [0.369, 10.0, 11.575], [7.749, 8.259, 9.732], [2.905, 9.26, 7.828], [3.84, 8.453, 10.216], [5.757, 3.279, 9.963], [2.624, 9.153, 9.401], [1.441, 1.63, 7.531], [7.373, 2.01, 6.015], [2.531, 6.176, 7.545], [7.741, 3.559, 6.466], [5.068, 5.57, 7.825], [2.299, 7.861, 5.604], [6.284, 1.317, 8.286], [1.87, 0.146, 11.588], [1.33, 2.922, 9.822], [9.243, 8.901, 9.762], [4.817, 4.848, 11.923], [6.266, 10.494, 12.935], [8.574, 0.166, 7.557], [6.517, 9.125, 12.159], [7.752, 3.458, 8.122], [3.703, 8.274, 11.84], [6.955, 2.517, 9.168], [5.899, 3.721, 11.532], [6.65, 1.502, 13.298], [7.122, 0.737, 7.03], [2.515, 6.272, 5.927], [0.587, 4.054, 7.55], [2.825, 9.561, 12.387], [5.609, 2.442, 12.477], [3.36, 5.562, 9.924], [2.121, 0.061, 5.627], [1.067, 1.28, 5.962], [8.582, 7.114, 12.144], [4.037, 5.784, 5.45], [10.129, 0.573, 5.627], [1.294, 8.285, 9.805], [3.575, 5.255, 8.379], [0.416, 9.106, 7.052], [7.502, 4.06, 11.693], [7.108, 8.424, 6.631], [8.356, 5.979, 13.265], [5.492, 5.781, 6.264], [1.964, 9.177, 6.502], [6.74, 9.262, 10.54], [5.191, 8.245, 12.459], [1.657, 3.068, 8.267], [7.347, 8.009, 8.19], [1.213, 3.058, 11.415], [7.838, 6.9, 10.681], [6.373, 9.893, 6.472], [3.047, 6.82, 12.181], [2.139, 4.301, 11.916], [0.013, 8.652, 10.729], [0.985, 2.749, 5.253], [1.237, 5.369, 5.379], [8.123, 2.044, 10.213], [6.233, 7.219, 5.998], [6.572, 4.59, 5.938], [0.334, 4.105, 5.95], [7.838, 8.418, 12.78], [9.583, 4.065, 19.022], [2.376, 8.177, 22.927], [0.613, 3.243, 24.742], [4.124, 7.063, 23.214], [5.87, 5.656, 22.728], [0.699, 1.519, 21.104], [4.077, 1.553, 20.97], [7.629, 0.436, 24.679], [5.846, 0.085, 20.584], [4.12, 3.247, 24.74], [0.619, 0.434, 24.685], [4.118, 1.812, 23.215], [5.871, 3.674, 19.266], [0.624, 7.06, 23.22], [9.47, 5.472, 20.59], [7.616, 3.246, 24.738], [0.653, 4.252, 20.964], [9.34, 6.82, 19.055], [9.156, 9.262, 19.035], [2.072, 1.266, 18.896], [9.367, 4.396, 24.315], [7.436, 1.512, 20.771], [5.916, 5.27, 20.636], [2.363, 0.4, 22.73], [0.514, 8.098, 19.022], [5.749, 7.684, 15.789], [7.873, 2.934, 19.219], [2.366, 4.395, 24.315], [2.413, 0.098, 20.661], [5.868, 2.928, 22.92], [9.345, 0.11, 20.539], [4.117, 5.687, 24.681], [0.614, 1.81, 23.213], [4.131, 8.495, 24.742], [7.604, 8.026, 19.529], [0.618, 6.806, 21.021], [5.87, 4.397, 24.309], [7.624, 8.496, 24.74], [5.875, 8.18, 22.918], [4.227, 7.97, 19.574], [2.316, 3.949, 19.063], [9.368, 5.656, 22.734], [2.322, 5.474, 20.599], [7.746, 4.327, 20.766], [9.378, 9.648, 24.311], [9.378, 8.178, 22.926], [4.066, 4.331, 20.859], [4.108, 2.464, 17.231], [7.577, 9.496, 20.974], [0.629, 8.492, 24.747], [5.879, 6.651, 19.172], [4.047, 2.91, 19.394], [0.634, 2.817, 19.516], [7.62, 1.812, 23.209], [5.877, 9.645, 24.31], [7.661, 6.795, 21.107], [0.672, 9.506, 20.531], [5.872, 0.403, 22.728], [7.616, 5.688, 24.687], [7.624, 7.063, 23.214], [4.121, 0.436, 24.683], [2.366, 2.924, 22.93], [9.373, 0.402, 22.724], [2.361, 5.652, 22.732], [9.915, 4.898, 14.478], [7.588, 2.91, 17.3], [4.114, 6.767, 21.139], [4.184, 9.455, 21.059], [0.618, 5.685, 24.692], [2.376, 9.645, 24.315], [5.91, 9.149, 19.106], [9.367, 2.93, 22.922], [6.576, 1.797, 14.862], [10.355, 2.436, 15.998], [9.434, 2.194, 15.335], [3.642, 8.358, 15.095], [0.71, 9.322, 14.72], [0.732, 6.179, 16.92], [2.22, 10.342, 17.735], [0.914, 9.262, 17.447], [4.702, 8.025, 15.426], [3.75, 0.286, 16.869], [5.014, 1.043, 18.612], [8.757, 5.081, 14.183], [2.412, 5.322, 15.571], [0.763, 2.645, 16.678], [0.851, 10.475, 14.808], [4.324, 1.254, 17.501], [2.886, 9.392, 19.03], [9.484, 1.546, 19.145], [0.568, 8.182, 14.607], [7.725, 4.448, 14.698], [1.568, 5.757, 16.23], [7.529, 2.982, 15.632], [2.429, 6.895, 19.126]]}, "structure_after_r2SCAN": {"cell_angstrom": [10.5, 10.5, 30.0], "elements": "Si O Si O O O O O O Si O O Si O O O Si O O O Si O O O Si O O O O O Si O Si Si Si Si Si Si O O O O O Si Si O O O Si O O Si O Si Si O O Si O Si O O O O Si O O O O O Si O O O O Hf O O O O Hf O O Hf O Hf Hf O O O O O Hf O Hf O Hf O Hf Hf Hf O Hf O Hf O Hf O Hf O O Hf O O Hf O Hf O O O O O O Hf Hf Hf Hf O O O O Hf O O O O O O O O O Hf O O O C O O C O Al O C O O C O O O C O O O O C Al O", "tags": "11010110011110111000000011111010111100011100100100101001100110111001000112222112122212121111211211121212221122211211221112111221122222221111221211111111111111111111111", "positions_angstrom": [[8.611, 2.818, 11.577], [8.289, 1.819, 12.808], [9.562, 9.841, 6.54], [10.168, 7.532, 11.767], [8.583, 8.67, 5.932], [10.154, 3.292, 11.719], [1.812, 1.707, 12.092], [3.155, 3.699, 8.095], [9.185, 4.072, 5.835], [3.357, 5.371, 11.521], [2.469, 0.165, 10.041], [0.379, 10.072, 11.527], [7.767, 8.276, 9.731], [2.905, 9.26, 7.828], [3.864, 8.465, 10.219], [5.775, 3.212, 10.022], [2.654, 9.174, 9.404], [1.441, 1.63, 7.531], [7.373, 2.01, 6.015], [2.531, 6.176, 7.545], [7.741, 3.559, 6.466], [5.068, 5.57, 7.825], [2.299, 7.861, 5.604], [6.284, 1.317, 8.286], [1.892, 0.179, 11.569], [1.334, 2.934, 9.82], [9.255, 8.931, 9.734], [4.841, 4.828, 11.929], [6.377, 10.52, 13.001], [8.574, 0.166, 7.557], [6.558, 9.151, 12.199], [7.752, 3.458, 8.122], [3.723, 8.298, 11.844], [6.973, 2.504, 9.179], [5.938, 3.699, 11.58], [6.784, 1.523, 13.386], [7.122, 0.737, 7.03], [2.515, 6.272, 5.927], [0.587, 4.054, 7.55], [2.816, 9.572, 12.374], [5.71, 2.472, 12.609], [3.388, 5.572, 9.925], [2.121, 0.061, 5.627], [1.067, 1.28, 5.962], [8.637, 7.133, 12.131], [4.037, 5.784, 5.45], [10.129, 0.573, 5.627], [1.312, 8.327, 9.797], [3.575, 5.255, 8.379], [0.416, 9.106, 7.052], [7.538, 4.062, 11.675], [7.108, 8.424, 6.631], [8.531, 5.937, 13.185], [5.492, 5.781, 6.264], [1.964, 9.177, 6.502], [6.778, 9.274, 10.576], [5.197, 8.322, 12.488], [1.657, 3.068, 8.267], [7.347, 8.009, 8.19], [1.244, 3.085, 11.412], [7.887, 6.918, 10.67], [6.373, 9.893, 6.472], [3.1, 6.832, 12.184], [2.166, 4.327, 11.912], [0.027, 8.71, 10.703], [0.985, 2.749, 5.253], [1.237, 5.369, 5.379], [8.17, 2.05, 10.201], [6.233, 7.219, 5.998], [6.572, 4.59, 5.938], [0.334, 4.105, 5.95], [7.847, 8.381, 12.812], [10.042, 4.577, 19.005], [2.874, 8.692, 22.926], [1.111, 3.758, 24.741], [4.623, 7.578, 23.212], [6.369, 6.172, 22.726], [1.213, 2.044, 21.101], [4.581, 2.081, 20.942], [8.127, 0.952, 24.677], [6.336, 0.609, 20.598], [4.619, 3.762, 24.739], [1.118, 0.949, 24.683], [4.617, 2.327, 23.214], [6.368, 4.232, 19.241], [1.123, 7.575, 23.219], [9.941, 5.98, 20.59], [8.115, 3.761, 24.736], [1.137, 4.78, 20.951], [9.8, 7.338, 19.075], [9.653, 9.788, 19.042], [2.547, 1.815, 18.878], [9.865, 4.911, 24.314], [7.921, 2.038, 20.77], [6.407, 5.8, 20.633], [2.861, 0.915, 22.729], [0.976, 8.61, 19.023], [5.951, 8.562, 15.896], [8.348, 3.428, 19.221], [2.865, 4.91, 24.314], [2.92, 0.637, 20.653], [6.367, 3.443, 22.919], [9.857, 0.622, 20.546], [4.616, 6.202, 24.68], [1.113, 2.325, 23.212], [4.629, 9.01, 24.74], [8.092, 8.561, 19.546], [1.104, 7.33, 21.007], [6.368, 4.912, 24.308], [8.123, 9.011, 24.738], [6.374, 8.695, 22.917], [4.726, 8.513, 19.577], [2.801, 4.494, 19.055], [9.866, 6.171, 22.733], [2.816, 6.006, 20.589], [8.227, 4.836, 20.778], [9.876, 10.163, 24.31], [9.876, 8.693, 22.925], [4.558, 4.85, 20.845], [4.626, 3.056, 17.188], [8.081, 10.02, 20.988], [1.128, 9.008, 24.746], [6.374, 7.19, 19.173], [4.544, 3.455, 19.365], [1.117, 3.35, 19.51], [8.118, 2.327, 23.208], [6.376, 10.16, 24.309], [8.141, 7.312, 21.111], [1.188, 10.032, 20.511], [6.37, 0.918, 22.726], [8.114, 6.204, 24.686], [8.123, 7.578, 23.213], [4.62, 0.952, 24.682], [2.864, 3.439, 22.929], [9.872, 0.918, 22.722], [2.859, 6.167, 22.73], [10.025, 5.148, 14.667], [8.001, 3.141, 17.325], [4.61, 7.287, 21.131], [4.682, 9.971, 21.081], [1.117, 6.2, 24.691], [2.874, 10.16, 24.314], [6.411, 9.7, 19.121], [9.865, 3.445, 22.92], [6.829, 1.816, 14.956], [10.599, 2.739, 15.977], [9.7, 2.361, 15.329], [3.746, 8.903, 15.252], [0.92, 9.747, 14.786], [1.05, 6.86, 17.045], [2.71, 10.891, 17.73], [1.419, 9.789, 17.466], [4.854, 8.74, 15.56], [4.182, 0.895, 16.817], [5.476, 1.589, 18.563], [8.9, 5.163, 14.218], [2.65, 5.986, 15.61], [1.003, 3.06, 16.615], [1.258, 10.863, 14.787], [4.799, 1.835, 17.458], [3.45, 9.977, 19.008], [9.983, 2.06, 19.173], [0.574, 8.645, 14.731], [7.894, 4.437, 14.63], [1.854, 6.426, 16.321], [7.793, 3.034, 15.673], [2.924, 7.449, 19.129]]}, "run_times": ["melt and quench of 2 cells with the learned potential PET-MAD, 64 runs (167 atoms): 2,160 to 5,905 s each on 4 vCPUs (AMD EPYC, Intel Xeon).", "r²SCAN relaxation, 125 runs (167 atoms): 148 to 845 s each on 16 vCPUs (AMD EPYC, Intel Xeon).", "HSE06 single point, 4 runs (167 atoms): 375 to 515 s each on 16 vCPUs (AMD EPYC)."]}